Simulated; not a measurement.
{"formula": "MgZn4Te5", "space_group": "P3m1", "property": "Seebeck coefficient against doping and temperature", "of": {"carriers": "electrons"}, "method": {"name": "Boltzmann equation at a constant relaxation time, on HSE06's bands with spin–orbit coupling, as our own script fitted them to its levels and r²SCAN's", "program": "The DFT code and BoltzTraP2 26.3.1", "known_error": "In our only tests with gaps over 1 eV in r²SCAN, on three oxides and TiCoSb, whose gaps reach 2.2 eV, it fell short of all 14 measured coefficients, typically by a third. Our checks add no k-points between the lines that a note describes, so a value can occasionally be off by several times what they show, above all where many bands cross near an edge, as in a supercell."}, "notes": ["Each mass is that of one parabolic band with as many electrons and the same conductivity or Seebeck coefficient.", "The values without an axis are for grains of all orientations side by side.", "While one sign of carrier conducts, the coefficient depends on how the relaxation time changes with energy, and not on its length. The second set of values has scattering in proportion to the density of states, which in doped crystals missed measurements by more, nearly always falling short, and sometimes had the wrong sign.", "Doping only moves the Fermi level in the static crystal's bands, which is crude at 10²¹ per cm³. Phonon drag and polarons are left out, and whether the crystal can be so doped or so heated isn't calculated.", "The remaining notes are on the crystal's structure and ground state.", "The gap in r²SCAN+rVV10 is typically 20 to 30% too narrow, by our tests.", "With spin–orbit coupling a gap in r²SCAN+rVV10 is usually too narrow, so it needn't be nearer the real one than the gap without."], "caution": "The crystal's structure or ground state is in some doubt; see the notes after the results.", "values": {"net_doping_per_cm3": [1e+18, 1e+19, 1e+20, 1e+21], "seebeck_coefficient_microvolt_per_K": {"300 K": [-244, -93, -45, null], "600 K": [-354, -182, -99, null], "900 K": [-449, -268, -158, null]}, "seebeck_coefficient_with_scattering_by_density_of_states_microvolt_per_K": {"300 K": [-195, -29, -9, null], "600 K": [-273, -94, -9, null], "900 K": [-338, -151, -26, null]}, "seebeck_coefficient_by_axis_microvolt_per_K": {"a": {"300 K": [-250, -107, -44, null], "600 K": [-370, -198, -100, null], "900 K": [-466, -283, -162, null]}, "c": {"300 K": [-230, -53, null, null], "600 K": [-302, -115, null, null], "900 K": [-371, -186, null, null]}}, "conductivity_over_relaxation_time_1e18_per_ohm_m_s": {"300 K": [0.19, 1.7, 11, null], "600 K": [0.16, 1.5, 10, null], "900 K": [0.13, 1.2, 9.3, null]}, "conductivity_over_relaxation_time_by_axis_1e18_per_ohm_m_s": {"a": {"300 K": [0.2, 1.9, 15, null], "600 K": [0.18, 1.8, 14, null], "900 K": [0.16, 1.6, 13, null]}, "c": {"300 K": [0.18, 1.3, null, null], "600 K": [0.12, 0.86, null, null], "900 K": [0.07, 0.57, null, null]}}, "undoped_seebeck_coefficient_microvolt_per_K": {"900 K": -769}, "undoped_seebeck_coefficient_with_scattering_by_density_of_states_microvolt_per_K": {"900 K": -1068}, "undoped_seebeck_coefficient_by_axis_microvolt_per_K": {"a": {"900 K": -720}, "c": {"900 K": -1034}}, "undoped_conductivity_over_relaxation_time_1e18_per_ohm_m_s": {"900 K": 1.1e-05}, "undoped_conductivity_over_relaxation_time_by_axis_1e18_per_ohm_m_s": {"a": {"900 K": 1.4e-05}, "c": {"900 K": 5.3e-06}}, "undoped_carriers_of_each_sign_per_cm3": {"900 K": 69000000000000.0}, "fermi_level_above_the_conduction_band_bottom_eV": {"300 K": [0.0, 0.1, 0.33, null], "600 K": [-0.07, 0.07, 0.3, null], "900 K": [-0.18, 0.01, 0.26, null]}, "conductivity_mass_in_electron_masses": {"300 K": [0.15, 0.17, 0.26, null], "600 K": [0.17, 0.19, 0.28, null], "900 K": [0.21, 0.23, 0.3, null]}, "seebeck_mass_in_electron_masses": {"300 K": [0.14, 0.15, 0.32, null], "600 K": [0.17, 0.19, 0.38, null], "900 K": [0.24, 0.26, 0.47, null]}, "highest_power_factor_over_relaxation_time_1e10_W_per_m_K2_s": {"300 K": 5.5, "600 K": 24, "900 K": 56}, "doping_at_that_power_factor_per_cm3": {"300 K": 4e+20, "600 K": 4e+20, "900 K": 6e+20}, "seebeck_coefficient_at_that_power_factor_microvolt_per_K": {"300 K": -43, "600 K": -87, "900 K": -124}, "with_a_coefficient_of_at_least_100_microvolt_per_K": {"highest_power_factor_over_relaxation_time_1e10_W_per_m_K2_s": {"300 K": 1.5, "600 K": 9.3}, "doping_at_that_power_factor_per_cm3": {"300 K": 5e+18, "600 K": 9e+19}, "seebeck_coefficient_at_that_power_factor_microvolt_per_K": {"300 K": -132, "600 K": -100}}, "gap_of_these_bands_eV": 1.99}, "structure": {"cell": {"a": 4.33, "c": 35.871}, "sites": [["Mg", "1a", 0, 0, 0], ["Mg", "1a", 0, 0, 0.206], ["Zn", "1a", 0, 0, 0.4065], ["Zn", "1a", 0, 0, 0.6025], ["Zn", "1a", 0, 0, 0.7985], ["Zn", "1b", "1/3", "2/3", 0.1025], ["Zn", "1b", "1/3", "2/3", 0.3086], ["Zn", "1b", "1/3", "2/3", 0.5045], ["Zn", "1b", "1/3", "2/3", 0.7005], ["Zn", "1b", "1/3", "2/3", 0.8964], ["Te", "1a", 0, 0, 0.0778], ["Te", "1a", 0, 0, 0.2838], ["Te", "1a", 0, 0, 0.4801], ["Te", "1a", 0, 0, 0.6761], ["Te", "1a", 0, 0, 0.8721], ["Te", "1b", "1/3", "2/3", 0.1759], ["Te", "1b", "1/3", "2/3", 0.3821], ["Te", "1b", "1/3", "2/3", 0.5781], ["Te", "1b", "1/3", "2/3", 0.7741], ["Te", "1b", "1/3", "2/3", 0.9699]], "relaxed_in": "r²SCAN+rVV10", "starting_structure": "a calculated one from the Alexandria database"}, "ground_state": {"method": "r²SCAN+rVV10", "program": "dft", "energy_above_hull_meV_per_atom": 17, "magnetic_order": "none"}, "notes_on_the_results": {"notes": ["The bands are r²SCAN's, corrected by a fit to HSE06's own levels at 34 k-points. Near the edges the fit misses a point that is left out of it by about 6 meV, on average.", "The bands have a gap of 1.99 eV, against a gap of 1.59 eV in r²SCAN with spin–orbit coupling.", "The sums count the calculated bands' states within 1.2 eV of the band edges, with BoltzTraP2's limit on the Fermi function's argument (fd._FD_XMAX) set to 60. For the second set, our script finds the mean squared velocity at each energy in bins of 0.005 meV, on up to eight randomly shifted k-meshes.", "BoltzTraP2 interpolated the bands from 268 k-points that symmetry leaves distinct, and misses further points near the edges by about 1 meV. The crystal's lattice planes lie up to 35.9 Å apart, so each k-point near a band edge was put on a line of 16 across the zone, at right angles to those planes. As a check, the sums were repeated with lines of half as many, and with a Fourier series that is smoother from one line to the next, each time with other random shifts. That changes the given tables of Seebeck coefficients and conductivities by 5% or less, with a coefficient's size taken as at least 86 μV/K and at most 500. Any that it changes by over 5%, or doesn't give, is null, as is an axis's coefficient wherever its conductivity is. So is any mass or power factor that rests on one, or itself changes by over 10%, or whose best doping isn't settled.", "The undoped values hang on the gap, and the coefficient above all on the assumption that electrons and holes have the same relaxation time. At 900 K they hold only for a perfect crystal, since a real one's defects can outnumber so few carriers. At 300 and 600 K so few carriers cross the gap that they aren't given.", "A Seebeck coefficient is also null where the Fermi level would lie over 0.5 eV beyond the gap, which wasn't calculated.", "The highest power factor is sought among the dopings of 10¹⁷ to 10²¹ per cm³ that give the coefficient the carriers' own sign, and leave the Fermi level within 0.5 eV of the gap. At 300, 600 and 900 K it is still rising at one of those limits. At 300 and 600 K its coefficient is under 100 μV/K in size, so the carriers' own conduction of heat would leave a poor thermoelectric.", "The remaining notes are on the crystal's structure and ground state.", "The ground state's band edges weren't searched for again with spin–orbit coupling, so its gap with that may be too wide."]}, "run_times": {"this_property": ["r²SCAN single point (20 atoms, 27 k-points): 21 s on 4 vCPUs (AMD EPYC).", "r²SCAN single point (20 atoms, 144 k-points): 19 s on 16 vCPUs (AMD EPYC).", "r²SCAN single point with band energies (20 atoms, 27 k-points, bands at 26 k-points): 19 s on 16 vCPUs (AMD EPYC).", "r²SCAN single point with band energies (20 atoms, 27 k-points, bands at 6 k-points): 29 s on 4 vCPUs (AMD EPYC).", "r²SCAN+SOC single point with band energies, 4 runs (20 atoms, 27 k-points): from 44 s (bands at 19 k-points) to 85 s (bands at 40 k-points) on 16 vCPUs (AMD EPYC), summing to 4.2 min.", "Gaussian-process model of a hybrid's correction to the bands, 3 runs: 1 to 2 s each on 4 vCPUs (AMD EPYC), summing to 5 s.", "HSE06+SOC single point with band energies, 5 runs (20 atoms, 16 k-points, bands at 6 k-points, light settings): 12 to 19 min each on 16 vCPUs (AMD EPYC), summing to 75 min.", "r²SCAN+SOC single point with band energies, 5 runs (20 atoms, 27 k-points): from 2.9 min to 5.5 min (both of those: bands at 47 k-points) on 16 vCPUs (Intel Xeon), summing to 20 min.", "BoltzTraP2, band interpolation and Boltzmann transport, 3 runs (20 atoms, 52 bands): from 54 s (140 irreducible k-points) to 3.7 min (268 irreducible k-points) on 4 vCPUs (Intel Xeon), summing to 7.7 min.", "Together these used 27 vCPU-hours."]}}